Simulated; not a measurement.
{"material": "amorphous SiO₂/largely crystalline HfO₂ with an oxide layer of 50% Ge and 50% Li, at 3.6×10¹⁴ cations/cm²", "family": "thinner and thicker dipole layers between amorphous silica and largely crystalline hafnia", "design": {"dopant": "Li", "codopant": "Ge", "share": 50, "cations": 4}, "added_cations_1e14_per_cm2": {"Ge": 1.81, "Li": 1.81}, "method": "Learned potentials made this structure. NEP89 quenched the two films, and PET-MAD relaxed them, and then, with every mass set to 25 u, melted the middle of the stack at 5000 K, held it at 3200 K for 4.5 ps, cooled it to 1400 K in 9 ps and then to 100 K, and relaxed it. r²SCAN at 500 eV (PAW, Γ point, dipole correction) then relaxed it for up to 12 steps, towards 0.12 eV/Å. Atoms tagged 0 stayed where the potentials put them, and those tagged 2 moved as one body. The undoped stacks' and crystalline oxides' values were calculated beforehand in the DFT code, with the same PAW files. A threshold shift is the vacuum step of a blank, which is the same stack with a layer of HfO₂, less this stack's. The blank's layer has as many cations as this one. What HSE06 adds to the blank is taken from a blank with eight. No cell was tested for whether bonds still join the silica to the hafnia.", "check_against_measurements": "At this dose the method failed its check. With La, Al and Y, mean shifts from the blank were 0.165 V off, where predicting no shift gives 0.166, though the three came out in the measured order. From the stack with no layer, which wasn't the check's zero, they were 0.05 V off. The measured values were interpolated or scaled from other doses, and the other elements and quantities are unchecked at this one. No measured shift was compared for Ge. No measured shift was compared for Li.", "limits": "There is no silicon channel, gate metal or fixed charge, and the layer was put at the interface by hand. The potentials have no explicit long-range electrostatics. PET-MAD's energies favour large dipoles more than r²SCAN's do, so it probably exaggerates differences between layers. The slab's free faces can set its gap. The melt's height is fixed by an assumed volume for each oxide, which the added thickness mostly repeats.", "note": "This is one small glass. Its step scatters from glass to glass by 0.6 to 1.2 V, depending on the layer, so only the mean of many is a prediction. A state's shares are as the DFT code divides it among the atoms, and another division would give other shares.", "zero_of_the_shifts": "The blank only adds HfO₂ to HfO₂, which should shift nothing, yet its vacuum step lies 0.21 ± 0.05 V from that of the stack with no layer, for an unknown cause. So the zero of these shifts is unsure by about that much, and those from the blank were mostly more negative than the measured ones.", "threshold_shift_of_all_cells_V": {"mean": -0.476, "standard_error": 0.076, "cells": 126, "mean_from_the_stack_with_no_layer": -0.257}, "r2SCAN": {"vacuum_step_hafnia_less_silica_eV": -2.159, "slab_gap_eV": 3.716, "highest_filled_state_shares": {"O": 0.95, "Si": 0.0, "Hf": 0.04, "Li": 0.0, "Ge": 0.0}, "lowest_empty_state_shares": {"O": 0.39, "Si": 0.0, "Hf": 0.61, "Li": 0.0, "Ge": 0.0}, "threshold_shift_V": 1.467, "largest_force_left_eV_per_angstrom": 0.17, "dopants": {"Ge": {"effective_coordination_number": 3.91, "oxygen_bond_angstrom": 1.752, "share_of_its_oxygens_on_Si": 0.5, "share_of_its_oxygens_on_Hf": 0.5}, "Li": {"effective_coordination_number": 3.92, "oxygen_bond_angstrom": 2.066, "share_of_its_oxygens_on_Si": 0.0, "share_of_its_oxygens_on_Hf": 1.0}}, "Si_O_Si_bridges": 43, "oxygens_on_one_Si": 10, "O_O_bonds": 0}, "structure_from_the_learned_potentials": {"cell_angstrom": [10.5, 10.5, 27.0], "elements": "O Si O O Si O O O O O O O Si Si O O Si Si O O Si O O O O O O Si Si O Si Si O Si Si Si O Si O O O Si Si O O O O O Si Si O O Si Si O O O O O O Si O O O O Si O O O O Si O O O O Hf O O Hf O O O O O O O Hf O O O O O O Hf O O O O Hf O O O Hf Hf O O Hf Hf O O O O O O O O Hf O Hf O Hf Hf O Hf O Hf O Hf O Hf Hf O Hf O O Hf O Hf Hf O O Hf O Hf O Li O O O Ge Li Ge O", "tags": "111010100010011100000100100111111011000101011111000100100001010010110010122222112211112221212122112212111122211111121222122221212111212122211211111111111", "positions_angstrom": [[1.325, 3.828, 11.646], [3.338, 8.704, 12.182], [0.016, 3.791, 14.102], [10.174, 3.996, 5.104], [4.86, 2.694, 10.909], [6.128, 1.006, 5.582], [5.545, 1.535, 9.999], [4.032, 7.667, 8.205], [0.287, 7.834, 7.42], [8.171, 8.088, 7.769], [4.22, 2.032, 12.255], [9.475, 1.37, 5.495], [5.433, 10.312, 6.476], [3.387, 4.689, 9.385], [1.594, 8.482, 10.052], [10.405, 0.278, 10.499], [9.619, 8.668, 8.17], [2.504, 10.096, 6.738], [2.319, 4.42, 5.482], [2.261, 8.677, 5.936], [0.765, 8.012, 5.875], [6.918, 6.523, 9.882], [1.303, 0.606, 6.365], [10.314, 9.224, 5.265], [10.498, 8.783, 12.165], [5.412, 8.695, 6.159], [7.575, 3.194, 5.406], [0.59, 7.4, 12.782], [3.082, 1.128, 13.037], [4.527, 5.693, 9.914], [7.78, 10.338, 13.505], [8.977, 0.993, 10.92], [10.195, 4.346, 9.736], [4.936, 7.294, 6.901], [5.896, 5.587, 10.777], [0.794, 5.022, 10.731], [6.409, 2.52, 7.708], [6.594, 1.3, 8.769], [6.242, 6.45, 7.348], [3.57, 3.276, 10.124], [8.523, 5.543, 8.328], [0.247, 9.194, 10.641], [10.264, 0.127, 6.149], [8.052, 1.234, 9.56], [0.248, 6.205, 11.701], [3.588, 0.837, 14.54], [7.295, 8.814, 13.795], [8.119, 0.043, 11.924], [9.132, 2.937, 5.812], [0.816, 5.0, 5.736], [6.099, 10.469, 7.959], [2.022, 5.474, 9.768], [6.217, 2.586, 6.083], [9.75, 4.507, 8.202], [4.531, 8.52, 13.239], [9.269, 3.171, 7.416], [0.504, 5.069, 7.334], [4.152, 6.164, 6.025], [0.719, 6.55, 5.172], [3.947, 8.526, 10.644], [3.755, 4.588, 6.255], [10.379, 7.248, 14.224], [2.544, 9.824, 8.33], [3.454, 4.271, 7.819], [9.601, 8.483, 9.744], [7.463, 6.754, 8.341], [5.965, 3.934, 11.039], [9.431, 2.297, 11.802], [3.888, 0.28, 6.335], [4.923, 3.544, 5.757], [3.068, 8.572, 9.27], [9.679, 10.195, 7.612], [8.983, 0.244, 14.5], [2.862, 2.375, 19.876], [0.136, 2.367, 20.071], [4.266, 7.616, 20.366], [2.894, 0.618, 21.827], [8.145, 0.618, 21.827], [1.403, 3.983, 15.559], [2.252, 0.322, 17.594], [0.13, 5.863, 20.075], [8.14, 4.117, 21.842], [0.11, 2.468, 16.443], [10.23, 0.582, 18.314], [5.406, 2.231, 16.266], [5.089, 6.383, 15.406], [9.512, 4.114, 20.366], [2.89, 4.115, 21.837], [0.455, 0.612, 21.886], [2.215, 7.634, 12.722], [2.853, 5.861, 19.879], [5.607, 4.372, 17.74], [8.103, 5.861, 19.881], [4.463, 4.492, 15.738], [8.112, 2.377, 19.881], [0.136, 9.361, 20.067], [7.923, 2.393, 16.02], [2.388, 7.789, 17.753], [1.603, 2.366, 21.458], [8.142, 7.614, 21.832], [4.946, 9.49, 16.383], [5.701, 7.621, 21.896], [6.992, 5.837, 17.947], [9.095, 0.339, 16.473], [8.07, 9.059, 16.692], [2.737, 2.667, 16.72], [4.266, 4.118, 20.366], [6.854, 2.369, 21.463], [5.382, 9.366, 20.074], [5.958, 6.245, 12.249], [7.526, 0.699, 17.836], [6.582, 0.96, 13.839], [7.969, 6.33, 16.349], [2.833, 5.277, 16.821], [5.923, 7.55, 18.279], [0.451, 7.615, 21.891], [5.919, 7.369, 13.83], [5.706, 0.618, 21.889], [9.518, 7.612, 20.363], [5.698, 4.117, 21.895], [6.294, 9.497, 17.802], [4.271, 0.619, 20.362], [2.89, 7.614, 21.834], [6.85, 5.866, 21.466], [5.387, 2.37, 20.073], [6.891, 2.598, 17.884], [5.379, 5.869, 20.08], [1.103, 9.252, 18.045], [2.86, 9.365, 19.878], [1.402, 5.964, 18.003], [9.601, 7.471, 16.067], [8.216, 4.092, 18.088], [1.602, 9.362, 21.458], [0.252, 5.637, 16.35], [8.112, 9.365, 19.879], [1.222, 2.158, 18.018], [0.448, 4.113, 21.892], [9.522, 0.614, 20.361], [6.852, 9.366, 21.46], [0.114, 9.332, 16.324], [4.92, 0.632, 18.352], [1.598, 5.861, 21.462], [10.214, 7.515, 18.206], [3.892, 0.798, 16.48], [6.045, 3.94, 14.442], [9.152, 3.889, 16.318], [3.02, 4.162, 14.465], [1.562, 1.681, 13.198], [0.947, 4.082, 18.54], [6.567, 2.362, 14.847], [4.054, 7.642, 16.592], [0.366, 2.835, 12.694], [2.845, 10.237, 12.22]]}, "structure_after_r2SCAN": {"cell_angstrom": [10.5, 10.5, 27.0], "elements": "O Si O O Si O O O O O O O Si Si O O Si Si O O Si O O O O O O Si Si O Si Si O Si Si Si O Si O O O Si Si O O O O O Si Si O O Si Si O O O O O O Si O O O O Si O O O O Si O O O O Hf O O Hf O O O O O O O Hf O O O O O O Hf O O O O Hf O O O Hf Hf O O Hf Hf O O O O O O O O Hf O Hf O Hf Hf O Hf O Hf O Hf O Hf Hf O Hf O O Hf O Hf Hf O O Hf O Hf O Li O O O Ge Li Ge O", "tags": "111010100010011100000100100111111011000101011111000100100001010010110010122222112211112221212122112212111122211111121222122221212111212122211211111111111", "positions_angstrom": [[1.351, 3.726, 11.609], [3.455, 8.687, 12.119], [0.192, 3.648, 14.125], [10.174, 3.996, 5.104], [4.935, 2.686, 10.89], [6.128, 1.006, 5.582], [5.585, 1.5, 10.008], [4.032, 7.667, 8.205], [0.287, 7.834, 7.42], [8.171, 8.088, 7.769], [4.372, 1.972, 12.237], [9.475, 1.37, 5.495], [5.433, 10.312, 6.476], [3.424, 4.654, 9.381], [1.652, 8.383, 9.996], [10.567, 0.265, 10.369], [9.619, 8.668, 8.17], [2.504, 10.096, 6.738], [2.319, 4.42, 5.482], [2.261, 8.677, 5.936], [0.765, 8.012, 5.875], [6.93, 6.539, 9.88], [1.303, 0.606, 6.365], [10.314, 9.224, 5.265], [10.664, 8.755, 12.106], [5.412, 8.695, 6.159], [7.575, 3.194, 5.406], [0.757, 7.331, 12.617], [3.28, 1.038, 13.002], [4.543, 5.678, 9.919], [8.129, 10.078, 13.294], [9.102, 0.911, 10.791], [10.191, 4.263, 9.726], [4.936, 7.294, 6.901], [5.93, 5.57, 10.749], [0.82, 4.922, 10.681], [6.409, 2.52, 7.708], [6.594, 1.3, 8.769], [6.242, 6.45, 7.348], [3.625, 3.247, 10.133], [8.523, 5.543, 8.328], [0.344, 9.165, 10.57], [10.264, 0.127, 6.149], [8.095, 1.245, 9.524], [0.304, 6.15, 11.59], [3.936, 0.558, 14.39], [7.591, 8.588, 13.586], [8.343, -0.192, 11.705], [9.132, 2.937, 5.812], [0.816, 5.0, 5.736], [6.099, 10.469, 7.959], [2.042, 5.39, 9.748], [6.217, 2.586, 6.083], [9.75, 4.507, 8.202], [4.64, 8.513, 13.191], [9.269, 3.171, 7.416], [0.504, 5.069, 7.334], [4.152, 6.164, 6.025], [0.719, 6.55, 5.172], [4.034, 8.597, 10.58], [3.755, 4.588, 6.255], [10.604, 7.069, 14.05], [2.544, 9.824, 8.33], [3.454, 4.271, 7.819], [9.636, 8.482, 9.744], [7.463, 6.754, 8.341], [6.036, 3.918, 10.977], [9.535, 2.125, 11.843], [3.888, 0.28, 6.335], [4.923, 3.544, 5.757], [3.108, 8.578, 9.239], [9.679, 10.195, 7.612], [9.396, -0.05, 14.231], [4.05, 2.034, 19.629], [1.324, 2.025, 19.824], [5.454, 7.275, 20.119], [4.082, 0.277, 21.58], [9.334, 0.277, 21.581], [1.938, 3.649, 15.27], [3.092, 0.002, 17.424], [1.318, 5.522, 19.828], [9.328, 3.776, 21.595], [0.772, 1.834, 16.1], [11.072, 0.214, 18.074], [5.98, 2.017, 15.966], [5.573, 6.118, 15.292], [10.701, 3.772, 20.12], [4.078, 3.774, 21.59], [1.643, 0.27, 21.639], [2.377, 7.54, 12.569], [4.041, 5.52, 19.632], [6.068, 4.014, 17.706], [9.291, 5.52, 19.634], [4.995, 4.196, 15.5], [9.3, 2.036, 19.634], [1.324, 9.02, 19.82], [8.514, 2.162, 15.688], [3.091, 7.435, 17.461], [2.792, 2.025, 21.212], [9.33, 7.273, 21.585], [5.691, 9.182, 16.068], [6.889, 7.28, 21.649], [7.6, 5.384, 17.841], [9.894, 0.187, 16.122], [8.741, 8.662, 16.423], [3.356, 2.36, 16.4], [5.454, 3.776, 20.119], [8.042, 2.028, 21.216], [6.57, 9.024, 19.828], [5.989, 6.194, 12.232], [8.366, 0.376, 17.5], [6.965, 0.713, 13.666], [8.634, 5.896, 16.265], [3.438, 4.836, 16.633], [6.463, 7.241, 18.024], [1.639, 7.273, 21.644], [6.057, 7.358, 13.756], [6.894, 0.276, 21.642], [10.706, 7.271, 20.116], [6.887, 3.776, 21.648], [7.092, 9.137, 17.474], [5.46, 0.278, 20.116], [4.078, 7.273, 21.587], [8.038, 5.525, 21.22], [6.575, 2.029, 19.827], [7.403, 2.135, 17.581], [6.567, 5.528, 19.833], [1.857, 8.942, 17.681], [4.048, 9.023, 19.631], [2.067, 5.65, 17.701], [10.141, 7.192, 15.933], [8.602, 3.678, 17.831], [2.79, 9.02, 21.212], [0.962, 5.417, 16.042], [9.3, 9.023, 19.632], [1.935, 1.804, 17.697], [1.636, 3.772, 21.646], [10.711, 0.272, 20.114], [8.04, 9.025, 21.214], [0.791, 9.069, 16.027], [5.875, 0.394, 18.026], [2.786, 5.52, 21.216], [11.0, 7.228, 17.983], [4.616, 0.462, 16.201], [6.609, 3.745, 14.177], [9.434, 3.98, 15.728], [3.523, 3.989, 14.211], [1.854, 1.787, 13.371], [1.336, 3.722, 18.103], [7.167, 2.178, 14.546], [4.848, 7.278, 16.678], [0.475, 2.706, 12.689], [2.853, 10.202, 12.18]]}, "run_times": ["melt and quench of 2 cells with the learned potential PET-MAD, 64 runs (153 atoms): 1,897 to 5,195 s each on 4 vCPUs (AMD EPYC, Intel Xeon).", "r²SCAN relaxation, 127 runs (153 atoms): 91 to 842 s each on 16 vCPUs (AMD EPYC, Intel Xeon).", "HSE06 single point, 4 runs (153 atoms): 380 to 517 s each on 16 vCPUs (AMD EPYC)."]}